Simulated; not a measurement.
{"formula": "ErIr3B2", "space_group": "P6/mmm", "property": "plasma frequency and Fermi velocity", "method": {"name": "r²SCAN", "program": "Our DFT code and BoltzTraP2 26.3.1", "known_error": "In our tests on 28 metals, its plasma frequencies missed the measured ones by 13% in the median and were mostly too high, most of all in the magnets Fe and FeSn, at 1.7 and 2.6 times the measured."}, "notes": ["BoltzTraP2 interpolated the bands from 1102 irreducible k-points. The sums over the Fermi surface are at 300 K, without spin–orbit coupling. The plasma frequency is Drude's, unscreened. All electrons are taken to have one mean free path λ, which isn't calculated. Correlations that make electrons heavier are left out.", "The remaining notes are on the crystal's structure and ground state.", "Er is calculated as trivalent, with its 4f electrons held in the core, so their moment and levels are left out. Its PAW file is pslibrary's, regenerated with an added f projector that was set by agreement with VASP.", "The ground state's values with spin–orbit coupling are our DFT code's without it, plus the changes that VASP finds in r²SCAN, since our DFT code can't add it with our PAW files that hold 4f electrons in the core."], "values": {"plasma_frequency_eV": 4.4, "rms_fermi_velocity_1e5_m_per_s": 5.78, "resistivity_times_mean_free_path_1e-16_ohm_m2": 15.7, "lowest_plasma_frequency_eV": 3.31, "highest_plasma_frequency_eV": 6.01, "resistivity_times_mean_free_path_along_best_axis_1e-16_ohm_m2": 8.86, "resistivity_times_mean_free_path_along_worst_axis_1e-16_ohm_m2": 25.7}, "structure": {"cell": {"a": 5.422, "c": 3.119}, "sites": [["Er", "1a", 0, 0, 0], ["Ir", "3g", 0.5, 0, 0.5], ["B", "2c", "1/3", "2/3", 0]], "relaxed_in": "r²SCAN", "starting_structure": "a measured one from the Crystallography Open Database"}, "ground_state": {"method": "r²SCAN", "program": "our DFT code", "energy_above_hull_meV_per_atom": 5, "magnetic_order_without_4f_moments": "none"}, "notes_on_the_results": {"notes": ["The plasma frequency is 3.31 eV in the ab plane and 6.01 along c, with a root mean square of 4.40. On their own k-mesh, these sums have 0.29 states per eV and atom at the Fermi level.", "The resistivity times λ is 25.7 × 10⁻¹⁶ Ω m² in the ab plane and 8.86 along c, with a harmonic mean of 15.7.", "The remaining notes are on the crystal's structure and ground state.", "The crystal's relaxation began in space group C2/m with 6 atoms in the primitive cell, and ended within 0.03 Å of the higher symmetry of space group P6/mmm."]}, "run_times": {"this_property": ["Our DFT code, r²SCAN single point with band energies, 3 runs (6 atoms, 540 k-points): from 14 s (bands at 168 k-points) to 17 s (bands at 320 k-points) on 4 vCPUs (AMD EPYC), summing to 47 s.", "Our DFT code, r²SCAN single point with band energies, 2 runs (6 atoms, 540 k-points): 8 s (bands at 413 k-points) and 13 s (bands at 1,102 k-points) on 16 vCPUs (AMD EPYC).", "BoltzTraP2, band interpolation and Boltzmann transport, 3 runs (6 atoms, 5 bands): from 13 s (1,102 irreducible k-points) to 16 s (168 irreducible k-points) on 4 vCPUs (AMD EPYC), summing to 44 s.", "Together these used 12 vCPU-minutes."]}}